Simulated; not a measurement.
{"formula": "GaSnIrS2", "space_group": "Cm", "property": "orbital make-up of the electronic states", "method": {"name": "r²SCAN, with Löwdin's projections of the states", "program": "our DFT code", "known_error": "In our tests on 61 crystals, our DFT code and VASP agreed within 0.05 eV on a centre and 1 point on a share nine times in ten, but another choice of orbitals often changes a share by 10 to 60% of itself, and typically moves a centre by 0.1 eV, or by 0.3 for an early metal's d and 0.7 for a metal's p."}, "notes": ["Our DFT code projects the states on free atoms' orbitals, made orthogonal by Löwdin's method, and our own script averages over energy, so counts and shares are approximate.", "A shell's centre is the mean energy of the middle 80% of its filled states, over all its element's atoms, and its marks are the means around their 10% and 90% points. Its count includes its share of the bonds, so a formally empty shell has one too.", "Energies are from the valence-band top, and states are counted down to −12 eV, or −17 for Ga 4s, Ga 4p, Sn 5s, Sn 5p and S 3p. A shell may have gaps between its marks, so its centre is a mean and needn't be a level. Weight in a distant band can pull a mark far out, and the centre too.", "The shares of the highest filled and the lowest empty state are means over any states that are degenerate with them. Those within 0.3 eV can differ, since a flatter band nearby can outweigh that state.", "The rest of the states lies in shells that aren't named, such as most elements' outer s, or in no orbital, as between the atoms. Most metals' empty p shells aren't projected on, so their neighbours' counts and shares take in part of that weight.", "These states are calculated without spin–orbit coupling, which would split Ir 5d and Sn 5p."], "structure": {"cell": {"a": 10.535, "b": 3.922, "c": 5.101, "beta": 108.94}, "sites": [["Ga", "2a", 0, 0, 0], ["Sn", "2a", 0.3421, 0, 0.4406], ["Ir", "2a", 0.7737, 0, 0.6862], ["S", "2a", 0.2074, 0, 0.926], ["S", "2a", 0.5556, 0, 0.3176]], "relaxed_in": "r²SCAN", "starting_structure": "a calculated one from the Alexandria database"}, "values": {"filled_shells": {"Ga 4s": {"electrons_per_atom": 1.2, "centre_eV": -6.06, "lower_mark_eV": -11.2, "upper_mark_eV": -2.0}, "Ga 4p": {"electrons_per_atom": 1.7, "centre_eV": null, "lower_mark_eV": null, "upper_mark_eV": -1.2}, "Sn 5s": {"electrons_per_atom": 1.4, "centre_eV": -7.12, "lower_mark_eV": -10.3, "upper_mark_eV": -2.9}, "Sn 5p": {"electrons_per_atom": 2.2, "centre_eV": null, "lower_mark_eV": null, "upper_mark_eV": -0.8}, "Ir 5d": {"electrons_per_atom": 8.0, "centre_eV": -2.25, "lower_mark_eV": -4.9, "upper_mark_eV": -0.8}, "S 3p": {"electrons_per_atom": 4.5, "centre_eV": -3.99, "lower_mark_eV": -7.0, "upper_mark_eV": -1.2}}, "shares_within_0.3_eV_of_the_valence_band_top_percent": {"Ir 5d": 38, "S 3p": 37, "Sn 5p": 16, "Ga 4p": 4, "the rest": 5}, "shares_within_0.3_eV_of_the_conduction_band_bottom_percent": {"Ir 5d": 37, "Ga 4s": 15, "S 3p": 12, "Sn 5s": 8, "Sn 5p": 6, "Ga 4p": 5, "the rest": 17}, "shares_of_the_highest_filled_state_percent": {"S 3p": 50, "Ir 5d": 31, "Sn 5p": 17, "the rest": 3}, "shares_of_the_lowest_empty_state_percent": {"Ir 5d": 41, "Ga 4s": 19, "Sn 5s": 10, "S 3p": 5, "Sn 5p": 3, "Ga 4p": 3, "the rest": 18}}, "ground_state": {"method": "r²SCAN", "program": "our DFT code", "energy_above_hull_meV_per_atom": 76, "magnetic_order": "none"}, "notes_on_the_results": {"notes": ["Part of Ga 4p lies far down, among the s bands, which pull its lower mark down to −13.9 eV, and can pull its centre too, which comes out at −5.07 eV, so neither is given as a value.", "Part of Sn 5p lies far down, among the s bands, which pull its lower mark down to −10.7 eV, and can pull its centre too, which comes out at −3.65 eV, so neither is given as a value.", "The remaining notes are on the crystal's structure and ground state.", "At its size, the gap in r²SCAN is typically 20 to 40% too narrow, by our tests, and can be under half the real one."]}, "run_times": {"this_property": ["Our DFT code, r²SCAN single point with density of states (5 atoms, 384 k-points, 2,700-point k-mesh for the density of states): 28 s on 16 vCPUs (AMD EPYC)."]}}